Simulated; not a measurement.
{"subject": "Diffusion of one W adatom on Ta(110) with Sb in a quarter of its top layer", "series": ["Adatoms on Ta(110) with Sb in a quarter of its top layer, in which the adatom changes", "W adatoms on Ta(110), with a solute in a quarter of its top layer, in which the solute changes"], "substrate": "The cell has Ta₆₀Sb₄ and one adatom, in 11.41 × 11.41 Å at 109°, and is 22.5 Å high. It was cut from the bcc crystal (a = 3.294 Å in r²SCAN+rVV10), with close-packed rows along x, and its lowest 32 atoms are held. The added element's arrangement is a chosen model, p(2×2), and wasn't compared with others, such as mixed, clustered or misfitted ones. The clean slab was relaxed in each semilocal method, also from one random shake, which found nothing lower by over 0.02 eV. The lowest site's slab was also relaxed without its adatom. That found nothing lower in PBEsol. It ended under that clean slab, by 0.07 eV in r²SCAN+rVV10 (with atoms moved by up to 0.6 Å) and 0.13 eV in RPBE (with atoms moved by up to 0.7 Å). So there adsorption energies count from that reconstructed layer, which this cell's size may select, and whose arrangement the site may or may not share. The clean surface's other values, the changes from it and the names of places are of the first structure. No other reconstruction was tried, whatever the real face does.", "method": {"r²SCAN+rVV10": "Plane-wave PAW in the DFT code, with a cutoff of 450 eV (the middle of a smooth one), 3 × 3 k-points centred on Γ, Gaussian smearing of 0.15 eV extrapolated to zero, and a dipole correction. Spin is collinear, with a free moment. Each site and saddle is converged to 0.03 eV/Å on DFT's own forces, and each saddle's DFT curvature along its path is negative or nearly zero, unless a doubt says otherwise. Forces had an SCF tolerance of 1e-6 eV an atom, which is looser than the default. Each energy had the default, and the program's search for lower electronic states.", "PBEsol": "Converged in the same way at its own lattice constant (-0.4%), with a cutoff of 420 eV. Its points began at r²SCAN+rVV10's, and it had no search of its own for other sites or paths.", "RPBE": "Converged in the same way at its own lattice constant (+1.4%), with a cutoff of 420 eV. r²SCAN+rVV10's points didn't give its barriers, so it had a search of its own, from those paths.", "search": "The learned potential PET-MAD-S v1.6.0 and then PET-OMat-S v1.0.0, corrected to this case's 55 r²SCAN+rVV10 points, proposed the structures. From 13 unlike places it found 4 sites and traced 13 paths between sites. Exchange with the surface's atoms isn't covered. Every energy here is DFT's, but which sites a saddle joins, and the stability of each point in other directions, rest on that corrected potential.", "left_out": "The energies have no zero-point or thermal part, and no spin–orbit coupling. The cell is neutral, and the surface has no defects but those named."}, "known_errors": ["No measurement on a strained, capped, alloyed or partly covered metal was compared. Against 87 measured barriers on flat faces, mostly of metals, r²SCAN+rVV10's median error is 26% (0.08 eV), more often too high than too low, which misses our mark of 20%. Between cases that share an adatom or a substrate and differ by over 0.1 eV, it has the right order in 169 of 186 pairs, with a mean error of 47% of the mean difference. The measurements have errors too, and those of different laboratories sometimes differ severalfold. On the 67 that all three have, the median errors are 25% in r²SCAN+rVV10, 26% in PBEsol and 19% in RPBE.", "Against 26 measured adsorption energies of metal atoms, nearly all on metals, r²SCAN+rVV10's median error is 26% (0.53 eV; always guessing the measured median gives 15%), and it binds too strongly in 21. That misses our mark of 10%.", "A harder search from other starts, begun on another potential, was made for 24 random cases of this sort. It changed none of 31 barriers by over 0.03 eV, and 2 more had a value in only one of the searches. Rearranged structures are only met by chance, and it met one over 0.1 eV below the usual search's lowest in 1 of those cases. In one its lowest site was 1.6 eV (20%) higher.", "In 15 random cases on flat metals, two more layers with a finer k-mesh and more vacuum changed barriers by a mean of 0.01 eV (2% of their mean size) and at most 0.03 eV, and adsorption energies by a mean of 0.04 eV (1% or less of their mean size) and at most 0.14 eV. In 1 case the larger cell gave no barrier. In one more the two cells' lowest sites were unlike structures, 2.8 eV apart.", "In 11 random cases on flat metals, a wider cell changed barriers by a mean of 0.01 eV (3% of their mean size) and at most 0.07 eV, and adsorption energies by a mean of 0.04 eV (1% of their mean size) and at most 0.11 eV. In one more the two cells' lowest sites were unlike structures, 1.1 eV apart."], "meanings": "An adsorption energy is from the clean slab and the free atom, and is negative where the atom binds. A barrier for hopping is the highest saddle on the lowest route that was found from the adatom's lowest site to a copy of it, less that site's energy. A structure counts as rearranged, and not as a site, if an atom of the slab has left its place, or if the adatom lies over 2 Å below where it would touch the slab from above (by covalent radii).", "doubts": ["Some of these results are doubtful; see the notes after them."], "energies_eV": {"barrier for hopping, in the easiest direction": {"r²SCAN+rVV10": 1.41, "PBEsol": 1.316, "RPBE": 1.289}, "adsorption energy": {"r²SCAN+rVV10": -5.701, "PBEsol": -6.584, "RPBE": -5.384}, "adsorption energy in the rearranged structure": {"r²SCAN+rVV10": -8.519}}, "not_found": ["r²SCAN+rVV10 has no barrier for hopping in any other direction, as the paths that were tried lead down into a rearranged structure.", "RPBE has no barrier for hopping in any other direction, as the paths that were tried lead down into a rearranged structure."], "agreement_between_methods": ["The barrier for hopping spans 0.121 eV among these 3 methods, or 9% of their mean size.", "The adsorption energy spans 1.200 eV among these 3 methods, or 20% of their mean size.", "They agree on the sign of each energy that more than one of them gives."], "routes_in_r²SCAN+rVV10": {"barrier for hopping, in the easiest direction": "On the corrected potential the route has 2 moves, of 3.5 and 3.1 Å, and advances by (3.8, 5.4) Å."}, "sites_and_saddles_in_r²SCAN+rVV10": {"lowest site": {"nearest_neighbours_A": "1 Ta at 2.46, 1 Ta at 2.60, 1 Ta at 2.61, 1 Sb at 2.64", "height_over_the_clean_slab's_outermost_atom_A": 1.14, "most_displaced_atom_of_the_slab": "Sb, by 0.91 Å, with its neighbours 1 Ta at 2.82, 1 Ta at 2.84, 1 Ta at 2.85, 1 Ta at 2.87, 1 Ta at 2.92, 1 Ta at 3.19 Å", "adatom's_Bader_charge_e": -0.52, "adatom's_Hirshfeld_moment_muB": 0.0, "atoms_around_the_adatom_A": "W 0.00 0.00 0.00; Ta -1.20 -1.49 -1.55; Ta -1.61 1.40 -1.48; Ta 1.67 -1.39 -1.44; Sb 1.74 1.57 -1.22; Ta 0.13 0.06 -3.64"}, "saddle of the hop in the easiest direction": {"energy_over_the_lowest_site_eV": 1.41, "nearest_neighbours_A": "1 Ta at 2.35, 1 Ta at 2.62", "height_over_the_clean_slab's_outermost_atom_A": 1.27, "most_displaced_atom_of_the_slab": "Sb, by 0.98 Å, with its neighbours 1 Ta at 2.79, 1 Ta at 2.80, 2 Ta at 2.87, 1 Ta at 3.02, 1 Ta at 3.32 Å", "adatom's_Bader_charge_e": -0.33, "adatom's_Hirshfeld_moment_muB": 0.0, "adatom's_rough_share_of_the_motion_along_the_path": 0.76, "atoms_around_the_adatom_A": "W 0.00 0.00 0.00; Ta -0.14 1.54 -1.77; Ta -1.66 -1.19 -1.64; Sb 1.11 -2.03 -1.29; Ta 2.62 1.51 -1.54; Ta -3.06 1.40 -1.54; Sb -1.54 3.63 -0.55; Ta 1.69 0.03 -3.81; Ta -1.21 0.17 -3.99"}, "other site 1": {"energy_over_the_lowest_site_eV": 0.064, "nearest_neighbours_A": "1 Ta at 2.43, 1 Ta at 2.54, 1 Ta at 2.60", "height_over_the_clean_slab's_outermost_atom_A": 0.91, "most_displaced_atom_of_the_slab": "Sb, by 1.26 Å, with its neighbours 1 Ta at 2.75, 1 Ta at 2.79, 1 Ta at 2.81, 1 Ta at 2.99, 1 Ta at 3.08, 1 Ta at 3.26 Å", "adatom's_Bader_charge_e": -0.55, "adatom's_Hirshfeld_moment_muB": 0.0, "atoms_around_the_adatom_A": "W 0.00 0.00 0.00; Ta -0.61 -1.92 -1.36; Ta 1.16 1.90 -1.22; Ta 2.12 -0.84 -1.25; Sb -1.74 1.85 -0.97; Ta -0.02 0.32 -3.29; Ta -3.34 -0.83 -1.30"}, "rearranged structure": {"energy_over_the_lowest_site_eV": -2.818, "nearest_neighbours_A": "2 Ta at 2.70, 2 Ta at 2.73, 1 Sb at 2.74, 1 Ta at 2.75, 1 Ta at 2.79", "height_over_the_clean_slab's_outermost_atom_A": -0.36, "most_displaced_atom_of_the_slab": "Sb, by 2.42 Å, with its neighbours 1 W at 2.74, 1 Ta at 2.75, 2 Ta at 3.02 Å", "adatom's_Bader_charge_e": -0.76, "adatom's_Hirshfeld_moment_muB": 0.0, "atoms_around_the_adatom_A": "W 0.00 0.00 0.00; Ta -2.70 -0.03 -0.06; Ta 0.87 -2.55 -0.06; Ta -0.79 2.61 0.03; Ta 2.72 0.13 0.03; Sb 0.99 1.39 2.15; Ta -0.92 -1.29 -2.25; Ta 0.99 1.40 -2.20; Ta 1.95 -1.29 -2.28; Ta -1.86 1.41 -2.28; Ta -1.90 -2.69 0.03; Ta 2.04 2.88 0.09"}}, "in_the_other_searches": {"RPBE": {"lowest site": {"nearest_neighbours_A": "1 Ta at 2.49, 1 Ta at 2.62, 1 Ta at 2.64, 1 Sb at 2.68", "size_of_the_adatom's_moment_muB": 0.0}, "saddle of the easiest hop": {"nearest_neighbours_A": "1 Ta at 2.39, 1 Ta at 2.65", "size_of_the_adatom's_moment_muB": 0.0}}}, "clean_surface": {"work_function_eV": {"r²SCAN+rVV10": 4.25, "PBEsol": 4.26, "RPBE": 4.02}, "top_layer's_d_band_centre_from_the_Fermi_level_eV": {"r²SCAN+rVV10": {"Ta": 1.04}}}, "free_atom": {"moment_muB": {"r²SCAN+rVV10": 6.0, "PBEsol": 6.0, "RPBE": 6.0}, "note": "Each is that method's lowest state, while the real atom has 4 unpaired electrons (by ASE's table)."}, "notes_on_the_results": {"doubts": ["The search in r²SCAN+rVV10 ended with a site or path that DFT hadn't converged and that might change a barrier.", "RPBE converged on a lower saddle than the one given, which the search's last paths don't include, so it may have missed a lower route.", "The search met a structure in which the atom has gone beneath the surface, or displaced or reacted with its atoms, and which is 2.82 eV lower in r²SCAN+rVV10 and 2.59 eV lower in RPBE. So any barriers are those of a metastable adatom, and the barrier to that structure, which wasn't calculated, may be lower.", "In r²SCAN+rVV10 and RPBE a path between sites that is lower than the hop leads down into a rearranged structure, on the corrected potential. It wasn't counted as a hop, so the atom may well sink or react before it hops, and no rates are given."]}, "run_times": ["r²SCAN+rVV10 relaxation of a bulk metal in the DFT code (1 atoms): 12 s on 8 vCPUs (AMD EPYC).", "r²SCAN+rVV10 relaxation of a clean slab (64 atoms): 902 s on 16 vCPUs (AMD EPYC).", "search for sites and paths on the learned potential PET-MAD-S v1.6.0 (65 atoms): 2,937 s on 8 vCPUs (AMD EPYC).", "r²SCAN+rVV10 single points that steer the search in the DFT code, 14 runs (65 atoms): 512 to 2,059 s each on 16 vCPUs (Intel Xeon).", "search for sites and paths on the learned potential PET-OMat-S v1.0.0, corrected to the DFT points so far, 4 runs (65 atoms): 496 to 873 s each on 16 vCPUs (AMD EPYC).", "r²SCAN+rVV10 points that settle a minimum, and its search for lower states, in the DFT code, 3 runs (65 atoms): 1,326 to 4,603 s each on 16 vCPUs (AMD EPYC, Intel Xeon).", "r²SCAN+rVV10 points that settle a saddle, and its search for lower states, in the DFT code, 5 runs (65 atoms): 1,439 to 2,616 s each on 16 vCPUs (AMD EPYC, Intel Xeon).", "search for sites and paths on the learned potential PET-OMat-S v1.0.0, corrected to the DFT points so far, 8 runs (65 atoms): 379 to 2,001 s each on 8 vCPUs (AMD EPYC, Intel Xeon).", "r²SCAN+rVV10 single point of a clean slab, with the search for lower states, in the DFT code (64 atoms): 2,891 s on 16 vCPUs (Intel Xeon).", "r²SCAN+rVV10 states of a free atom in the DFT code (1 atoms): 31 s on 8 vCPUs (AMD EPYC).", "r²SCAN+rVV10 single points for the adatom's vibrations in the DFT code, 2 runs (65 atoms): 685 to 701 s each on 16 vCPUs (AMD EPYC 9755).", "PBEsol relaxation of a bulk metal in the DFT code (1 atoms): 8 s on 8 vCPUs (AMD EPYC).", "PBEsol relaxation of a clean slab, 2 runs (64 atoms): 44 to 1,138 s each on 16 vCPUs (AMD EPYC, Intel Xeon).", "PBEsol single point of a clean slab, with the search for lower states, in the DFT code (64 atoms): 528 s on 16 vCPUs (Intel Xeon).", "PBEsol states of a free atom in the DFT code (1 atoms): 13 s on 8 vCPUs (AMD EPYC).", "PBEsol points that settle a minimum, and its search for lower states, in the DFT code, 2 runs (65 atoms): 783 to 1,313 s each on 16 vCPUs (AMD EPYC, Intel Xeon).", "PBEsol points that settle a saddle, and its search for lower states, in the DFT code (65 atoms): 951 s on 16 vCPUs (AMD EPYC).", "RPBE relaxation of a bulk metal in the DFT code (1 atoms): 9 s on 8 vCPUs (AMD EPYC).", "RPBE relaxation of a clean slab, 2 runs (64 atoms): 84 to 879 s each on 16 vCPUs (Intel Xeon).", "RPBE single point of a clean slab, with the search for lower states, in the DFT code (64 atoms): 532 s on 16 vCPUs (AMD EPYC).", "RPBE states of a free atom in the DFT code (1 atoms): 13 s on 8 vCPUs (AMD EPYC).", "RPBE points that settle a minimum, and its search for lower states, in the DFT code, 3 runs (65 atoms): 634 to 1,679 s each on 16 vCPUs (Intel Xeon).", "RPBE points that settle a saddle, and its search for lower states, in the DFT code, 4 runs (65 atoms): 355 to 1,838 s each on 16 vCPUs (AMD EPYC, Intel Xeon).", "RPBE single points that steer the search in the DFT code, 6 runs (65 atoms): 117 to 781 s each on 16 vCPUs (AMD EPYC, Intel Xeon).", "r²SCAN+rVV10 relaxation of a clean slab (64 atoms): 20 s on one H100.", "r²SCAN+rVV10 single point of a clean slab, with the search for lower states, in the DFT code (64 atoms): 50 s on one H100.", "PBEsol relaxation of a clean slab (64 atoms): 16 s on one H100.", "PBEsol single point of a clean slab, with the search for lower states, in the DFT code (64 atoms): 24 s on one H100.", "RPBE relaxation of a clean slab (64 atoms): 30 s on one H100.", "RPBE single point of a clean slab, with the search for lower states, in the DFT code (64 atoms): 30 s on one H100."]}